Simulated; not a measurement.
{"formula": "Rb2CoO3", "space_group": "Cmce", "property": "orbital make-up of the electronic states", "method": {"name": "r²SCAN+U (U = 2.3 eV on Co), with Löwdin's projections of the states", "program": "our DFT code", "known_error": "In our tests on eleven compounds of Cr to Ni, VASP's U, which acts on other orbitals than our DFT code's, gave the d states 1 to 9 points more of the valence edge, in one made the lowest empty state another band's, and moved the d states' centre up by up to 0.4 eV and the anion's p down by up to 0.6 in the five where those were compared, while another choice of orbitals often changes a share by 10 to 60% of itself."}, "notes": ["Our DFT code projects the states on free atoms' orbitals, made orthogonal by Löwdin's method, and our own script averages over energy, so counts and shares are approximate.", "A shell's centre is the mean energy of the middle 80% of its filled states, over all its element's atoms, and its marks are the means around their 10% and 90% points. Its count includes its share of the bonds, so a formally empty shell has one too.", "What a shell has below the lowest energy that is counted, as in the 2s bands of N, O and F, is left out, so its count can be short.", "Energies are from the valence-band top, and states are counted down to −12 eV, or −17 for Rb 4p. A shell may have gaps between its marks, so its centre is a mean and needn't be a level. Weight in a distant band can pull a mark far out, and the centre too.", "The U lowers the filled states of the shell that it acts on and raises the empty ones, so these figures depend on its size.", "The shares of the highest filled and the lowest empty state are means over any states that are degenerate with them. Those within 0.3 eV can differ, since a flatter band nearby can outweigh that state.", "The rest of the states lies in shells that aren't named, such as most elements' outer s, or in no orbital, as between the atoms. Most metals' empty p shells aren't projected on, so their neighbours' counts and shares take in part of that weight.", "These states are calculated without spin–orbit coupling, which would split Rb 4p.", "The remaining notes are on the crystal's structure and ground state.", "In our tests on oxides, the gap in r²SCAN with a U missed measured ones by 0.5 eV on average, and was about as often too wide as too narrow.", "r²SCAN+U can choose the wrong magnetic order, or give one to a crystal that really has none."], "values": {"filled_shells": {"Rb 4p": {"electrons_per_atom": 6.0, "centre_eV": -9.59, "lower_mark_eV": -10.0, "upper_mark_eV": -9.3}, "Co 3d": {"electrons_per_atom": 6.8, "centre_eV": -4.77, "lower_mark_eV": -6.5, "upper_mark_eV": -1.1}, "O 2p": {"electrons_per_atom": 5.1, "centre_eV": -1.88, "lower_mark_eV": -4.7, "upper_mark_eV": -0.4}}, "shares_within_0.3_eV_of_the_valence_band_top_percent": {"O 2p": 82, "Co 3d": 15, "the rest": 3}, "shares_within_0.3_eV_of_the_conduction_band_bottom_percent": {"Co 3d": 65, "O 2p": 32, "the rest": 3}, "shares_of_the_highest_filled_state_percent": {"O 2p": 81, "Co 3d": 16, "the rest": 3}, "shares_of_the_lowest_empty_state_percent": {"Co 3d": 64, "O 2p": 31, "the rest": 5}}, "structure": {"cell": {"a": 5.846, "b": 11.825, "c": 13.163}, "sites": [["Rb", "8f", 0, 0.0587, 0.1405], ["Rb", "8f", 0, 0.1363, 0.5751], ["Co", "8f", 0, 0.2432, 0.3293], ["O", "8e", 0.25, 0.2733, 0.25], ["O", "8f", 0, 0.0988, 0.3606], ["O", "8f", 0, 0.1682, 0.9356]], "relaxed_in": "r²SCAN+U (U = 2.3 eV on Co)", "starting_structure": "a calculated one from the Materials Cloud three-dimensional crystals database, as copied in the data set Massive Atomic Diversity"}, "ground_state": {"method": "r²SCAN+U", "program": "our DFT code", "energy_above_hull_meV_per_atom": 0, "magnetic_order": "antiferromagnetic"}, "notes_on_the_results": {"notes": ["The highest energy at which Rb 4p holds most of the states is −9.22 eV, and the next band begins 2.50 eV above that."]}, "run_times": {"this_property": ["Our DFT code, r²SCAN+U single point with density of states (48 atoms, 45 k-points, 250-point k-mesh for the density of states, spin-polarised): 6.7 min on 16 vCPUs (AMD EPYC)."]}}